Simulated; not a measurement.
{"formula": "WMoTe2Se2", "space_group": "P3m1", "property": "band gap", "method": {"name": "HSE06, without phonons or spin–orbit coupling, but for the values that name the coupling", "program": "dft", "known_error": "In our tests on 27 semiconductors to which it gave under 1 eV, HSE06 missed the measured gap by 0.2 eV on average."}, "notes": ["The change that spin–orbit coupling makes to the gap is from HSE06 made self-consistent with it.", "The gap with the coupling is the one to compare with measurement.", "In our tests on 16 gaps under 4 eV, HSE06 with the coupling was 0.2 eV narrower than measured on average, and it can be 1 eV narrower in an ionic crystal.", "The remaining notes are on the crystal's structure and ground state.", "The ground state's two gaps alone don't show whether spin–orbit coupling has inverted the bands."], "caution": "Some of these results are doubtful; see the notes after them.", "structure": {"cell": {"a": 3.415, "c": 27.351}, "sites": [["W", "1a", 0, 0, 0], ["W", "1b", "1/3", "2/3", 0.2505], ["Mo", "1a", 0, 0, 0.5], ["Mo", "1b", "1/3", "2/3", 0.7495], ["Te", "1a", 0, 0, 0.1829], ["Te", "1a", 0, 0, 0.3181], ["Te", "1a", 0, 0, 0.6821], ["Te", "1a", 0, 0, 0.8169], ["Se", "1b", "1/3", "2/3", 0.0595], ["Se", "1b", "1/3", "2/3", 0.4407], ["Se", "1b", "1/3", "2/3", 0.5593], ["Se", "1b", "1/3", "2/3", 0.9405]], "relaxed_in": "r²SCAN+rVV10", "starting_structure": "a calculated one from the Alexandria database"}, "values": {"band_gap_eV": 0.65, "gap_type": "direct", "valence_top_at": "K", "conduction_bottom_at": "K", "least_direct_gap_eV": 0.65, "band_gap_with_spin_orbit_eV": 0.33, "least_direct_gap_with_spin_orbit_eV": 0.33}, "ground_state": {"method": "r²SCAN+rVV10", "program": "dft", "energy_above_hull_meV_per_atom": 53, "band_gap_eV": 0.42, "band_gap_with_spin_orbit_eV": 0.18, "magnetic_order": "none"}, "notes_on_the_results": {"notes": ["In so narrow a gap the coupling may have inverted the bands, which this calculation doesn't check.", "The remaining notes are on the crystal's structure and ground state.", "Another structure of this formula, one from the Materials Project in space group P-3m1, lies 18 meV per atom below the crystal."]}, "run_times": {"this_property": ["HSE06 single point with band energies, 2 runs (12 atoms): 70 s (49 k-points, bands at 6 k-points) and 2.1 min (64 k-points, bands at 5 k-points) on 16 vCPUs (Intel Xeon).", "HSE06 single point, 2 runs (12 atoms): 49 s (64 k-points) and 58 s (49 k-points) on 16 vCPUs (Intel Xeon).", "HSE06+SOC single point with band energies, 2 runs (12 atoms, 49 k-points): 4.3 min (bands at 1 k-point) and 12 min (bands at 4 k-points) on 32 vCPUs (Intel Xeon).", "Together these used 10 vCPU-hours."]}}